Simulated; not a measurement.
{"formula": "YPd3", "space_group": "Pm-3m", "property": "surface energy and work function", "of": {"face": "(1 0 0)", "terminations": ["YPd, with 2 Pd at 2.05 Å beneath it as cut", "2 Pd, with YPd at 2.05 Å beneath it as cut"]}, "method": {"name": "r²SCAN on a slab", "program": "dft", "known_error": "In our r²SCAN tests, work functions were 0.2 eV too low on average and up to 0.7 (37 faces of 16 crystals), and five elements' mean surface energies within 21% of measurement; compounds' are untested."}, "notes": ["The surface stress is rough: in our test on one face of a metal, it went from 0.8 to 1.9 N/m with the mesh and the thickness.", "The cut breaks 23.8 Pd–Pd (2.90 Å) and 23.8 Y–Pd (2.90 Å) bonds per nm², for the two new faces together.", "The slab's two sides differ, so its energy and stress are their means, and any pair of numbers is in the order of the terminations.", "The slab is bare and stoichiometric. A learned potential (PET-OMat) chose its cut and starting positions, from which r²SCAN relaxed it, with its middle held. A reconstruction may have been missed, and no other thickness was tried."], "values": {"mean_surface_energy_J_per_m2": 1.68, "work_function_eV": [3.69, 4.82], "mean_tensile_surface_stress_averaged_over_directions_N_per_m": 1.5, "outer_atoms_move_out_from_slab_middle_A": [{"Y": 0.0, "Pd": -0.14}, {"Pd": -0.06}]}, "structure": {"cell": {"a": 4.095}, "sites": [["Y", "1a", 0, 0, 0], ["Pd", "3c", 0, 0.5, 0.5]], "relaxed_in": "r²SCAN", "starting_structure": "a measured one from the Crystallography Open Database", "slab": {"atoms": 16, "thickness_A": 16.4, "surface_cell": {"a": 4.1, "b": 4.1, "gamma": 90.0}}}, "ground_state": {"method": "r²SCAN", "program": "dft", "energy_above_hull_meV_per_atom": 0, "magnetic_order": "none"}, "run_times": {"this_property": ["The learned potential PET-OMat, first guess at the structure, which DFT may not use (4 atoms): 10 s on 4 vCPUs (AMD EPYC).", "The learned potential PET-OMat, screening and relaxations of candidate slabs, 3 runs (at most 112 atoms): from 30 s (1 face) to 76 s (8 faces) on 16 vCPUs (AMD EPYC), summing to 2.4 min.", "r²SCAN relaxation in a fixed cell, 4 runs (cell with vacuum): from 14 s (28 atoms, 49 k-points, 3 steps) to 37 s (40 atoms, 35 k-points, 4 steps) on 16 vCPUs (AMD EPYC), summing to 95 s.", "r²SCAN single point, 4 runs (cell with vacuum): from 15 s (16 atoms, 196 k-points) to 59 s (40 atoms, 70 k-points) on 16 vCPUs (AMD EPYC), summing to 2.2 min.", "r²SCAN single point, 4 runs: from 19 s (4 atoms, 3,136 k-points) to 66 s (8 atoms, 1,610 k-points) on 4 vCPUs (AMD EPYC), summing to 2.7 min.", "Together these used 1.8 vCPU-hours.", "These runs were for 4 cuts of its faces together."]}}